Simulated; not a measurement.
{"formula": "Hf4CuSi", "space_group": "P4/mcc", "property": "plasma frequency and Fermi velocity", "method": {"name": "r²SCAN", "program": "The DFT code and BoltzTraP2 26.3.1", "known_error": "In our tests on 28 metals, its plasma frequencies missed the measured ones by 13% in the median and were mostly too high, most of all in the magnets Fe and FeSn, at 1.7 and 2.6 times the measured."}, "notes": ["BoltzTraP2 interpolated the bands from 1518 irreducible k-points. The sums over the Fermi surface are at 300 K, without spin–orbit coupling. The plasma frequency is Drude's, unscreened. All electrons are taken to have one mean free path λ, which isn't calculated. Correlations that make electrons heavier are left out."], "values": {"plasma_frequency_eV": 2.9, "rms_fermi_velocity_1e5_m_per_s": 2.38, "resistivity_times_mean_free_path_1e-16_ohm_m2": 15.7, "lowest_plasma_frequency_eV": 2.45, "highest_plasma_frequency_eV": 3.63, "resistivity_times_mean_free_path_along_best_axis_1e-16_ohm_m2": 10.8, "resistivity_times_mean_free_path_along_worst_axis_1e-16_ohm_m2": 20.2}, "structure": {"cell": {"a": 6.554, "c": 5.175}, "sites": [["Hf", "8m", 0.1564, 0.3435, 0], ["Cu", "2a", 0, 0, 0.25], ["Si", "2c", 0.5, 0.5, 0.25]], "relaxed_in": "r²SCAN", "starting_structure": "a calculated one from the Alexandria database"}, "ground_state": {"method": "r²SCAN", "program": "dft", "energy_above_hull_meV_per_atom": 56, "magnetic_order": "none"}, "notes_on_the_results": {"notes": ["The plasma frequency is 2.45 eV in the ab plane and 3.63 along c, with a root mean square of 2.90. On their own k-mesh, these sums have 1.05 states per eV and atom at the Fermi level.", "The resistivity times λ is 20.2 × 10⁻¹⁶ Ω m² in the ab plane and 10.8 along c, with a harmonic mean of 15.7."]}, "run_times": {"this_property": ["r²SCAN single point with band energies (12 atoms, 200 k-points, bands at 42 k-points): 44 s on 4 vCPUs (Intel Xeon).", "r²SCAN single point with band energies, 9 runs (12 atoms, 200 k-points): from 16 s (bands at 320 k-points) to 49 s (bands at 612 k-points) on 16 vCPUs, summing to 4.4 min.", "BoltzTraP2, band interpolation and Boltzmann transport, 5 runs (12 atoms, 8 bands): from 3 s (42 irreducible k-points) to 20 s (1,518 irreducible k-points) on 4 vCPUs (AMD EPYC), summing to 35 s.", "Together these used 75 vCPU-minutes."]}}